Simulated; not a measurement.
{"material": "amorphous La₂O₃", "defect": "interstitial Ca", "method": "These results are calculated by density functional theory, in the hybrid HSE06 unless a key names another functional. The film is modelled by 6 periodic cells, with no surface, which were chosen from 9 for a low energy and a wide gap. First the learned potential PET-MAD-S 1.6 quenched them from the melt at about 400 K/ps, with springs to keep hot anions from pairing. r²SCAN then aged each by keeping whichever of over 100 local disturbances lowered it, and r²SCAN+rVV10 relaxed it to zero stress. Plain r²SCAN then relaxed its atoms once more. Each site is a random hollow of a cell. The film only relaxes about the defect, and isn't melted or annealed with it, so an impurity that was there during growth may be bonded otherwise. The search can move the defect by a bond or more, and to another place at each charge. Our plane-wave PAW DFT code relaxed each charge at fixed volume and spin, first in r²SCAN (500 eV) from distorted starts and from the neighbouring charges' structures, and then in HSE06 (450 eV) from the best of those, at Γ. Spin–orbit coupling and zero-point motion are left out. Charged cells have Kumagai and Oba's correction, and vertical levels that of Gake et al., both in our own code, with the film's dielectric constants from perturbation theory in r²SCAN, at Γ in one to three of its cells.", "known_error": "In our tests, mostly on vacancies, H and main-group guests in oxides and nitrides, a site's thermodynamic level in HSE06 moved by 0.05 eV in VASP at the same structures (root mean square), by 0.2 in a cell four times as large, and by 0.2 with 60% more starts, which moved a mean of six sites by 0.1. Most hardly moved, and a few by 1 eV or more. Those starts moved HSE06's vertical levels by 0.4 eV, and formation energies in both HSE06 and r²SCAN by 0.2, apart from two sites in Si₃N₄. Where we compared them, HSE06's gaps of such cells lay from about 1.5 eV under measured ones (SiO₂ and AlN) to about 1 over (Nb₂O₅), so whether a level near an edge is in a real film's gap isn't settled.", "check_against_measurements": "In HSE06, eleven vertical levels in amorphous oxides were 0.9 eV from measured absorption, photoemission and detrapping energies (root mean square), which misses our bar of 0.6, though an absorption also has the attraction that these leave out. The error in a change was 1.2 eV, against 2.1 for predicting none. HSE06's thermodynamic levels in two silicate glasses failed against redox potentials in melts: under 80% of pairs were in order, and changes were worse than predicting none. A melt compensates each charge and these cells don't, and the errors follow the defect's charge, by about 1 eV for each unit.", "definitions": "A level is the Fermi level at which two relaxed charges are equal in energy, whatever barrier lies between them. A vertical level keeps the atoms of its first charge, and has no attraction between electron and hole. Each method's edges are its own highest filled and lowest empty levels of the same cell with nothing added. They can be tail states, and they and the film's own traps can lie on the miscoordinated atoms that a fast quench leaves. U is the level at which a charge gains an electron less that at which it loses one. It is given only at sites where every carrier is on or beside the defect, and the spin on the Ca changes in both steps with no bond between anions made or broken, so its mean needn't be the difference of the mean levels. A carrier counts as spread if under about half of it lies in a sphere of 15 atoms' volume. So small a cell can't hold a shallow, hydrogen-like state. A state with no unpaired electron is spin-restricted. Each method has its own state of each charge, which is the lowest that it found, except that one with a spread carrier has to be 0.7 eV lower to count, and one with a carrier trapped elsewhere 0.5 eV. Charges that weren't tried can be lower, as the film itself can trap further carriers. A bond is any contact within 0.45 Å of the covalent radii's sum that no third atom bridges at over 80°. Formation energies have the Fermi level at the method's own valence edge, and exchange atoms with fcc Ca. They leave out what the glass itself gained, where undoing the defect shows a gain. If the Ca held all the change, its formal valence would be the charge. An atom's spin or share is that in its Voronoi cell.", "charges_tried": ["+2", "+1", "0"], "site": "6 of 6", "caution": "Some of these results are doubtful; see the notes after them.", "place_angstrom": [8.23, 9.16, 3.27], "the_host_cells_atoms_by_number_of_bonds_in_r2scan": {"La": {"5": 3, "6": 23, "7": 14, "8": 2}, "O": {"3": 3, "4": 44, "5": 16}}, "structure_before_relaxing_made_from_the_r2scan_host": {"lattice_angstrom": [[11.763, 0.133, 0.508], [0.148, 12.619, -0.641], [0.507, -0.644, 12.442]], "positions_angstrom": {"La1": [4.9, 6.65, 0.11], "La2": [3.25, 6.05, 3.95], "La3": [11.26, 0.66, 9.32], "La4": [10.27, 8.8, 2.62], "La5": [2.39, 3.33, 6.77], "La6": [8.41, 4.09, 10.87], "La7": [2.24, -0.14, 11.68], "La8": [8.56, 5.63, 2.0], "La9": [11.44, 1.19, 5.77], "La10": [11.15, 10.33, 11.17], "La11": [7.39, 9.09, 0.15], "La12": [10.57, 4.49, 8.13], "La13": [5.77, 4.69, 7.75], "La14": [5.37, 11.52, 13.13], "La15": [9.02, 0.75, 11.76], "La16": [5.88, 3.0, 1.33], "La17": [10.83, 2.67, 1.48], "La18": [8.22, 11.24, 5.18], "La19": [4.63, 0.29, 8.05], "La20": [3.09, 0.0, 4.68], "La21": [10.42, 10.08, 7.62], "La22": [5.29, 2.91, 4.64], "La23": [7.67, 7.21, 9.2], "La24": [2.41, 2.78, 2.23], "La25": [2.46, 9.59, 0.31], "La26": [1.73, 9.49, 4.25], "La27": [8.2, 12.56, 1.99], "La28": [4.46, 2.84, 10.71], "La29": [0.79, 7.15, 7.1], "La30": [11.17, 6.83, 11.3], "La31": [8.42, 7.64, 5.76], "La32": [1.03, 3.37, 10.28], "La33": [7.15, 10.84, 9.11], "La34": [8.69, 2.94, 4.54], "La35": [11.38, 5.59, 4.7], "La36": [5.13, 8.79, 6.54], "La37": [3.19, 6.36, 9.71], "La38": [1.31, 6.09, 0.81], "La39": [11.7, 11.97, 2.15], "La40": [7.97, 1.79, 7.76], "La41": [2.54, 10.24, 7.99], "La42": [5.28, 9.07, 2.79], "O43": [1.47, 4.91, 2.9], "O44": [10.33, 1.34, 3.71], "O45": [7.55, 0.8, 4.77], "O46": [3.27, 7.17, 1.8], "O47": [4.41, 1.22, 3.04], "O48": [1.11, 7.24, 4.57], "O49": [9.79, 9.48, 5.41], "O50": [9.73, 9.42, 0.28], "O51": [0.74, 4.85, 6.16], "O52": [6.69, 0.79, 0.65], "O53": [1.86, 7.25, 11.5], "O54": [3.02, 7.94, 7.86], "O55": [6.02, 2.31, 9.01], "O56": [9.95, 2.95, 6.5], "O57": [3.56, 10.74, 2.41], "O58": [0.97, 1.09, 1.41], "O59": [6.95, 3.37, 6.25], "O60": [11.13, 8.57, 9.47], "O61": [6.77, 7.31, 1.73], "O62": [8.06, 9.31, 7.71], "O63": [3.36, 11.28, 6.01], "O64": [6.32, 3.8, 12.03], "O65": [1.75, 2.03, 4.67], "O66": [10.68, 6.77, 1.2], "O67": [4.11, 1.57, 6.24], "O68": [8.5, 3.43, 0.53], "O69": [10.13, 4.22, 3.13], "O70": [8.18, 4.81, 8.68], "O71": [12.67, 11.51, 9.62], "O72": [6.72, 9.39, 4.86], "O73": [3.74, 2.07, 0.28], "O74": [3.93, 10.87, 11.56], "O75": [0.88, 9.51, 6.49], "O76": [3.46, 4.86, 11.63], "O77": [0.66, 9.4, 2.09], "O78": [10.22, 12.44, 6.68], "O79": [3.91, 8.33, 4.59], "O80": [7.13, 3.88, 3.13], "O81": [4.99, 10.53, 8.24], "O82": [4.28, 4.15, 2.76], "O83": [9.38, 6.87, 3.82], "O84": [7.45, 9.13, 10.51], "O85": [1.0, 11.84, 3.81], "O86": [10.2, 6.61, 6.96], "O87": [9.74, 0.25, 0.97], "O88": [6.65, 10.83, 1.75], "O89": [8.63, 6.46, 11.32], "O90": [9.62, 11.54, 9.63], "O91": [4.85, 8.98, 0.29], "O92": [0.86, 3.81, 0.19], "O93": [3.5, 4.12, 8.79], "O94": [6.42, 6.92, 7.04], "O95": [0.72, 11.12, -0.45], "O96": [9.54, 11.03, 2.99], "O97": [9.22, 2.01, 9.71], "O98": [11.63, 1.48, 11.48], "O99": [3.16, 1.04, 9.76], "O100": [0.98, 5.73, 9.03], "O101": [10.74, 4.51, 10.67], "O102": [6.94, -0.33, 7.74], "O103": [5.66, 6.17, 9.94], "O104": [4.16, 4.63, 5.79], "O105": [12.28, 2.61, 8.56], "Ca106": [8.23, 9.16, 3.27]}}, "gap_in_hse06_ev": 4.62, "gap_in_r2scan_ev": 3.64, "levels": [{"charges": "+2/+1", "above_valence_edge_in_hse06_ev": 3.7, "below_conduction_edge_in_hse06_ev": 0.93, "above_valence_edge_in_r2scan_ev": 2.9, "notes_on_hse06": ["Here a carrier lies mainly on the film's atoms beyond the defect's first neighbours at charge +1, in a trap that the film has anyway or that the defect made."]}, {"charges": "+1/0", "above_valence_edge_in_hse06_ev": 4.13, "below_conduction_edge_in_hse06_ev": 0.5, "above_valence_edge_in_r2scan_ev": 3.35, "notes_on_hse06": ["Here a carrier lies mainly on the film's atoms beyond the defect's first neighbours at charge +1 and 0, in a trap that the film has anyway or that the defect made."]}], "gained_by_the_glass_itself_in_hse06_ev": 1.23, "gained_by_the_glass_itself_in_r2scan_ev": 1.13, "states_in_hse06": [{"charge": "+2", "unpaired_electrons": 0, "lowest_of_the_charges_tried_at_fermi_levels": "below 3.70 eV", "correction_included_in_hse06_ev": 0.48, "bonds_of_the_added_Ca": "O at 2.19, O at 2.24, O at 2.31, O at 2.32, O at 2.42, O at 2.71 Å", "other_minima": [{"uncorrected_energy_over_this_in_hse06_ev": 0.73, "unpaired_electrons": 0}], "unpaired_electrons_tried_in_either_method": [0], "starts": {"HSE06": 3, "r²SCAN": 13}, "largest_force_ev_per_angstrom": 0.016, "relaxed_positions_of_atoms_that_moved_over_0.15_angstrom": {"La1": [5.56, 6.89, -0.04], "La2": [3.37, 5.95, 3.68], "La3": [11.26, 0.49, 9.5], "La4": [10.8, 8.73, 2.02], "La5": [2.35, 3.88, 6.59], "La6": [8.41, 3.56, 11.0], "La7": [2.19, 0.05, 11.67], "La8": [8.51, 5.97, 1.94], "La9": [11.52, 1.15, 5.94], "La10": [11.39, 9.89, 10.67], "La11": [7.93, 10.17, 0.45], "La12": [10.42, 4.3, 8.09], "La13": [6.0, 4.45, 8.08], "La14": [5.33, 11.73, 13.5], "La15": [8.17, -0.57, 11.01], "La16": [6.28, 2.81, 1.49], "La17": [10.97, 3.52, 0.84], "La18": [6.5, 10.57, 6.55], "La19": [4.81, 0.86, 8.47], "La20": [3.26, 0.32, 5.28], "La21": [10.04, 10.32, 6.87], "La22": [5.44, 3.08, 4.86], "La23": [8.12, 7.54, 9.2], "La24": [2.4, 2.64, 2.44], "La25": [2.11, 9.96, 0.33], "La26": [1.54, 9.67, 3.88], "La27": [7.95, 12.42, 3.66], "La28": [4.41, 3.08, 11.28], "La29": [0.45, 7.1, 7.06], "La30": [10.86, 6.28, 11.3], "La31": [8.07, 6.72, 5.68], "La32": [1.37, 3.18, 9.71], "La33": [5.45, 9.85, 9.96], "La34": [8.92, 3.24, 4.41], "La35": [11.52, 5.96, 4.21], "La36": [4.57, 7.52, 6.5], "La37": [3.3, 6.59, 9.8], "La38": [1.7, 6.27, 0.64], "La39": [10.91, 12.36, 1.49], "La40": [8.16, 1.5, 7.68], "La41": [2.44, 10.29, 7.21], "La42": [5.0, 9.05, 2.94], "O43": [1.7, 4.86, 2.54], "O44": [9.9, 0.92, 4.1], "O45": [6.68, 0.28, 6.42], "O46": [3.94, 7.36, 1.71], "O47": [4.21, 1.21, 3.37], "O48": [0.9, 7.69, 2.65], "O49": [8.45, 10.68, 5.18], "O50": [9.92, 9.05, -0.1], "O51": [1.52, 5.7, 5.33], "O52": [6.47, 0.66, 0.54], "O53": [1.79, 7.4, 11.47], "O54": [2.49, 7.86, 7.87], "O55": [6.23, 2.55, 9.45], "O56": [9.88, 2.75, 6.5], "O57": [3.36, 10.62, 2.32], "O58": [0.54, 1.52, 1.25], "O59": [7.15, 3.38, 6.44], "O60": [10.58, 7.71, 9.37], "O61": [6.97, 8.14, 1.7], "O62": [8.31, 8.85, 7.39], "O63": [4.18, 11.7, 6.46], "O64": [6.38, 3.87, 12.3], "O65": [1.77, 2.2, 4.8], "O66": [10.83, 6.39, 1.13], "O67": [4.07, 2.14, 6.62], "O68": [8.47, 3.73, 0.92], "O69": [10.4, 4.33, 3.08], "O70": [8.34, 4.94, 9.01], "O71": [13.14, 11.38, 9.4], "O72": [6.3, 8.49, 5.0], "O73": [3.62, 1.97, 0.52], "O74": [4.09, 10.72, 11.68], "O75": [0.42, 9.21, 5.99], "O76": [4.04, 5.35, 11.65], "O77": [0.44, 10.47, 1.95], "O78": [10.21, 12.67, 6.75], "O79": [3.42, 8.39, 4.62], "O80": [7.61, 5.21, 3.96], "O81": [4.8, 9.4, 7.83], "O82": [4.5, 4.03, 2.92], "O83": [9.5, 7.53, 3.68], "O84": [7.62, 9.56, 10.66], "O85": [1.49, 11.76, 5.11], "O86": [10.24, 5.97, 6.37], "O87": [9.31, -0.74, 0.21], "O88": [7.28, 14.65, 2.91], "O89": [8.59, 5.87, 11.86], "O90": [10.14, 11.06, 9.12], "O91": [6.41, 11.0, 2.35], "O92": [1.3, 4.25, -0.47], "O93": [3.63, 4.42, 8.93], "O94": [6.54, 6.63, 7.49], "O95": [0.62, 11.34, -0.68], "O96": [9.28, 10.64, 2.31], "O97": [9.06, 1.38, 9.92], "O98": [12.12, 1.44, 11.42], "O99": [3.2, 1.44, 9.99], "O100": [0.81, 5.09, 8.25], "O101": [10.81, 3.99, 10.78], "O102": [6.38, -0.91, 9.35], "O103": [5.43, 7.51, 10.44], "O104": [4.36, 5.09, 5.83], "O105": [12.2, 2.35, 8.19], "Ca106": [8.01, 9.21, 3.61]}}, {"charge": "+1", "unpaired_electrons": 1, "carriers": "some trapped elsewhere in the film", "lowest_of_the_charges_tried_at_fermi_levels": "above 3.70 eV and below 4.13 eV", "correction_included_in_hse06_ev": 0.25, "bonds_of_the_added_Ca": "O at 2.20, O at 2.27, O at 2.31, O at 2.32, O at 2.38, O at 2.62 Å", "atoms_with_most_spin": [{"atom": "La1", "spin": 0.11, "from_the_added_atom_angstrom": 5.0, "bonds": "O at 2.34, O at 2.44, O at 2.45, O at 2.45, O at 2.59, O at 2.61 Å"}, {"atom": "La42", "spin": 0.11, "from_the_added_atom_angstrom": 3.1, "bonds": "O at 2.35, O at 2.37, O at 2.43, O at 2.46, O at 2.54, O at 2.55 Å"}, {"atom": "La14", "spin": 0.1, "from_the_added_atom_angstrom": 5.1, "bonds": "O at 2.28, O at 2.30, O at 2.46, O at 2.50, O at 2.61, O at 2.86 Å"}, {"atom": "La11", "spin": 0.1, "from_the_added_atom_angstrom": 3.3, "bonds": "O at 2.38, O at 2.38, O at 2.39, O at 2.48, O at 2.57, O at 2.62 Å"}], "other_minima": [{"uncorrected_energy_over_this_in_hse06_ev": 0.52, "unpaired_electrons": 1}, {"uncorrected_energy_over_this_in_hse06_ev": 0.87, "unpaired_electrons": 1}], "unpaired_electrons_tried_in_either_method": [1], "starts": {"HSE06": 7, "r²SCAN": 27}, "largest_force_ev_per_angstrom": 0.008, "relaxed_positions_of_atoms_that_moved_over_0.15_angstrom": {"La1": [5.57, 6.94, -0.06], "La2": [3.4, 5.9, 3.69], "La3": [11.25, 0.48, 9.49], "La4": [10.78, 8.73, 2.01], "La5": [2.35, 3.83, 6.58], "La6": [8.4, 3.56, 11.0], "La7": [2.17, 0.03, 11.64], "La8": [8.49, 5.98, 1.94], "La9": [11.51, 1.14, 5.92], "La10": [11.36, 9.87, 10.67], "La11": [7.87, 10.14, 0.45], "La12": [10.42, 4.28, 8.08], "La13": [6.0, 4.44, 8.05], "La14": [5.35, 11.63, 13.49], "La15": [8.16, -0.59, 11.0], "La16": [6.2, 2.78, 1.48], "La17": [10.97, 3.53, 0.84], "La18": [6.5, 10.54, 6.58], "La19": [4.79, 0.82, 8.48], "La20": [3.25, 0.23, 5.24], "La21": [10.05, 10.3, 6.87], "La22": [5.42, 2.98, 4.88], "La23": [8.07, 7.49, 9.2], "La24": [2.41, 2.61, 2.42], "La25": [2.12, 10.0, 0.32], "La26": [1.54, 9.64, 3.88], "La27": [7.95, 12.4, 3.68], "La28": [4.41, 3.11, 11.25], "La29": [0.45, 7.07, 7.05], "La30": [10.85, 6.28, 11.29], "La31": [8.11, 6.75, 5.67], "La32": [1.36, 3.18, 9.7], "La33": [5.47, 9.8, 10.05], "La34": [8.9, 3.23, 4.39], "La35": [11.54, 5.94, 4.19], "La36": [4.59, 7.51, 6.48], "La37": [3.33, 6.58, 9.77], "La38": [1.73, 6.29, 0.64], "La39": [10.88, 12.34, 1.47], "La40": [8.15, 1.5, 7.68], "La41": [2.44, 10.25, 7.23], "La42": [4.98, 9.03, 2.89], "O43": [1.72, 4.84, 2.53], "O44": [9.91, 0.91, 4.09], "O45": [6.67, 0.26, 6.45], "O46": [3.97, 7.22, 1.77], "O47": [4.21, 1.14, 3.35], "O48": [0.9, 7.67, 2.63], "O49": [8.45, 10.67, 5.2], "O50": [9.9, 9.03, -0.11], "O51": [1.52, 5.65, 5.33], "O52": [6.46, 0.57, 0.55], "O53": [1.85, 7.44, 11.48], "O54": [2.5, 7.84, 7.86], "O55": [6.21, 2.52, 9.43], "O56": [9.87, 2.74, 6.48], "O57": [3.32, 10.65, 2.43], "O58": [0.56, 1.51, 1.23], "O59": [7.13, 3.33, 6.42], "O60": [10.61, 7.69, 9.37], "O61": [7.06, 8.07, 1.75], "O62": [8.33, 8.81, 7.37], "O63": [4.17, 11.65, 6.45], "O64": [6.38, 3.87, 12.3], "O65": [1.77, 2.16, 4.78], "O66": [10.82, 6.38, 1.12], "O67": [4.03, 2.07, 6.63], "O68": [8.47, 3.73, 0.91], "O69": [10.43, 4.29, 3.08], "O70": [8.33, 4.88, 8.97], "O71": [13.13, 11.39, 9.39], "O72": [6.29, 8.5, 5.01], "O73": [3.72, 2.07, 0.52], "O75": [0.42, 9.19, 6.01], "O76": [4.05, 5.39, 11.64], "O77": [0.43, 10.46, 1.94], "O78": [10.2, 12.67, 6.74], "O79": [3.41, 8.35, 4.61], "O80": [7.65, 5.22, 3.97], "O81": [4.81, 9.35, 7.89], "O82": [4.52, 3.96, 2.95], "O83": [9.52, 7.54, 3.69], "O84": [7.68, 9.53, 10.6], "O85": [1.46, 11.74, 5.12], "O86": [10.27, 5.96, 6.36], "O87": [9.28, -0.76, 0.2], "O88": [7.26, 14.63, 2.89], "O89": [8.56, 5.9, 11.78], "O90": [10.13, 11.06, 9.11], "O91": [6.43, 10.98, 2.48], "O92": [1.29, 4.29, -0.5], "O93": [3.62, 4.41, 8.94], "O94": [6.56, 6.59, 7.41], "O95": [0.58, 11.33, -0.69], "O96": [9.27, 10.64, 2.3], "O97": [9.04, 1.37, 9.92], "O98": [12.09, 1.45, 11.4], "O99": [3.18, 1.44, 9.98], "O100": [0.82, 5.06, 8.24], "O101": [10.79, 3.99, 10.76], "O102": [6.34, -0.95, 9.4], "O103": [5.57, 7.37, 10.25], "O104": [4.37, 5.03, 5.86], "O105": [12.19, 2.34, 8.17], "Ca106": [8.0, 9.21, 3.61]}}, {"charge": "0", "unpaired_electrons": 2, "carriers": "some trapped elsewhere in the film", "lowest_of_the_charges_tried_at_fermi_levels": "above 4.13 eV", "bonds_of_the_added_Ca": "O at 2.21, O at 2.26, O at 2.30, O at 2.32, O at 2.38, O at 2.59 Å", "atoms_with_most_spin": [{"atom": "La33", "spin": 0.33, "from_the_added_atom_angstrom": 6.8, "bonds": "O at 2.32, O at 2.32, O at 2.46, O at 2.49, O at 2.60 Å"}, {"atom": "La25", "spin": 0.29, "from_the_added_atom_angstrom": 6.6, "bonds": "O at 2.26, O at 2.33, O at 2.45, O at 2.56, O at 2.58 Å"}, {"atom": "La37", "spin": 0.21, "from_the_added_atom_angstrom": 8.2, "bonds": "O at 2.33, O at 2.42, O at 2.42, O at 2.45, O at 2.55 Å"}, {"atom": "La1", "spin": 0.13, "from_the_added_atom_angstrom": 5.0, "bonds": "O at 2.34, O at 2.40, O at 2.44, O at 2.48, O at 2.58, O at 2.62 Å"}], "other_minima": [{"uncorrected_energy_over_this_in_hse06_ev": 0.1, "unpaired_electrons": 0}, {"uncorrected_energy_over_this_in_hse06_ev": 0.33, "unpaired_electrons": 0}, {"uncorrected_energy_over_this_in_hse06_ev": 0.72, "unpaired_electrons": 2}, {"uncorrected_energy_over_this_in_hse06_ev": 0.79, "unpaired_electrons": 2}], "unpaired_electrons_tried_in_either_method": [0, 2], "starts": {"HSE06": 6, "r²SCAN": 38}, "largest_force_ev_per_angstrom": 0.026, "relaxed_positions_of_atoms_that_moved_over_0.15_angstrom": {"La1": [5.56, 6.98, -0.09], "La2": [3.38, 5.91, 3.71], "La3": [11.21, 0.52, 9.5], "La4": [10.8, 8.74, 2.0], "La5": [2.33, 3.87, 6.62], "La6": [8.4, 3.6, 11.02], "La7": [2.14, 0.05, 11.63], "La8": [8.46, 6.03, 1.91], "La9": [11.47, 1.18, 5.92], "La10": [11.33, 9.89, 10.66], "La11": [7.86, 10.17, 0.45], "La12": [10.4, 4.3, 8.09], "La13": [5.96, 4.49, 8.08], "La14": [5.34, 11.64, 13.53], "La15": [8.1, -0.58, 11.01], "La16": [6.14, 2.81, 1.48], "La17": [10.95, 3.56, 0.87], "La18": [6.49, 10.56, 6.6], "La19": [4.76, 0.84, 8.5], "La20": [3.2, 0.26, 5.28], "La21": [10.04, 10.34, 6.88], "La22": [5.38, 2.97, 4.92], "La23": [8.05, 7.49, 9.22], "La24": [2.4, 2.62, 2.43], "La25": [2.14, 10.01, 0.21], "La26": [1.54, 9.67, 3.85], "La27": [7.93, 12.43, 3.69], "La28": [4.39, 3.17, 11.24], "La29": [0.42, 7.09, 7.03], "La30": [10.92, 6.32, 11.3], "La31": [8.12, 6.8, 5.67], "La32": [1.34, 3.21, 9.72], "La33": [5.4, 9.75, 10.09], "La34": [8.86, 3.26, 4.39], "La35": [11.52, 5.93, 4.19], "La36": [4.59, 7.52, 6.48], "La37": [3.25, 6.7, 9.81], "La38": [1.72, 6.3, 0.67], "La39": [10.88, 12.34, 1.48], "La40": [8.1, 1.54, 7.7], "La41": [2.44, 10.22, 7.3], "La42": [4.98, 9.03, 2.89], "O43": [1.71, 4.84, 2.54], "O44": [9.89, 0.92, 4.09], "O45": [6.63, 0.29, 6.44], "O46": [3.96, 7.21, 1.79], "O47": [4.17, 1.15, 3.38], "O48": [0.89, 7.66, 2.66], "O49": [8.44, 10.7, 5.21], "O50": [9.86, 9.04, -0.1], "O51": [1.49, 5.66, 5.33], "O52": [6.46, 0.59, 0.58], "O53": [1.61, 7.31, 11.48], "O54": [2.5, 7.79, 7.79], "O55": [6.18, 2.55, 9.43], "O56": [9.82, 2.77, 6.49], "O57": [3.32, 10.63, 2.4], "O58": [0.57, 1.5, 1.23], "O59": [7.08, 3.35, 6.45], "O60": [10.64, 7.73, 9.39], "O61": [7.05, 8.1, 1.75], "O62": [8.34, 8.83, 7.37], "O63": [4.12, 11.65, 6.49], "O64": [6.36, 3.91, 12.3], "O65": [1.75, 2.19, 4.8], "O66": [10.77, 6.34, 1.17], "O67": [3.99, 2.08, 6.66], "O68": [8.46, 3.78, 0.93], "O69": [10.49, 4.21, 3.14], "O70": [8.32, 4.9, 8.98], "O71": [13.07, 11.46, 9.37], "O72": [6.28, 8.53, 5.0], "O73": [3.78, 2.2, 0.56], "O74": [4.0, 10.99, 11.68], "O75": [0.43, 9.23, 6.03], "O76": [4.02, 5.47, 11.63], "O77": [0.43, 10.44, 1.91], "O78": [10.17, 12.71, 6.75], "O79": [3.4, 8.36, 4.6], "O80": [7.67, 5.26, 3.97], "O81": [4.83, 9.34, 7.88], "O82": [4.51, 3.97, 2.99], "O83": [9.52, 7.58, 3.69], "O84": [7.65, 9.55, 10.63], "O85": [1.4, 11.78, 5.04], "O86": [10.27, 5.98, 6.37], "O87": [9.27, -0.74, 0.21], "O88": [7.22, 14.65, 2.9], "O89": [8.56, 5.92, 11.8], "O90": [10.09, 11.09, 9.11], "O91": [6.43, 10.99, 2.49], "O92": [1.29, 4.29, -0.48], "O93": [3.6, 4.44, 8.93], "O94": [6.58, 6.6, 7.37], "O95": [0.58, 11.35, -0.72], "O96": [9.27, 10.65, 2.31], "O97": [9.0, 1.4, 9.94], "O98": [12.06, 1.49, 11.42], "O99": [3.16, 1.47, 10.01], "O100": [0.78, 5.1, 8.25], "O101": [10.78, 4.02, 10.76], "O102": [6.32, -0.9, 9.38], "O103": [5.71, 7.29, 10.17], "O104": [4.35, 5.03, 5.88], "O105": [12.15, 2.38, 8.19], "Ca106": [8.0, 9.25, 3.61]}}], "notes_on_the_results": {"caution": ["This cell began to crystallise in the search, at one charge or more, by the strength of its Bragg reflections. So its levels and bonds needn't be an amorphous film's, and its searched states are given no formation energy."]}}